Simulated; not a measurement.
{"formula": "Mn8O10Cl3", "space_group": "P1", "property": "orbital make-up of the electronic states", "method": {"name": "r²SCAN+U (U = 1.7 eV on Mn), with Löwdin's projections of the states", "program": "our DFT code", "known_error": "In our tests on eleven compounds of Cr to Ni, VASP's U, which acts on other orbitals than our DFT code's, gave the d states 1 to 9 points more of the valence edge, in one made the lowest empty state another band's, and moved the d states' centre up by up to 0.4 eV and the anion's p down by up to 0.6 in the five where those were compared, while another choice of orbitals often changes a share by 10 to 60% of itself."}, "notes": ["Our DFT code projects the states on free atoms' orbitals, made orthogonal by Löwdin's method, and our own script averages over energy, so counts and shares are approximate.", "A shell's centre is the mean energy of the middle 80% of its filled states, over all its element's atoms, and its marks are the means around their 10% and 90% points. Its count includes its share of the bonds, so a formally empty shell has one too.", "What a shell has below the lowest energy that is counted, as in the 2s bands of N, O and F, is left out, so its count can be short.", "Energies are from the valence-band top, and states are counted down to −12 eV. A shell may have gaps between its marks, so its centre is a mean and needn't be a level. Weight in a distant band can pull a mark far out, and the centre too.", "The U lowers the filled states of the shell that it acts on and raises the empty ones, so these figures depend on its size.", "The shares of the highest filled and the lowest empty state are means over any states that are degenerate with them. Those within 0.3 eV can differ, since a flatter band nearby can outweigh that state.", "The rest of the states lies in shells that aren't named, such as most elements' outer s, or in no orbital, as between the atoms. Most metals' empty p shells aren't projected on, so their neighbours' counts and shares take in part of that weight.", "The remaining notes are on the crystal's structure and ground state.", "In our tests on oxides of divalent Mn or Ni, the gap in r²SCAN with a U was mostly too narrow, by up to 1.8 eV.", "r²SCAN+U can choose the wrong magnetic order, or give one to a crystal that really has none.", "With a U, an order of the d orbitals can distort a crystal far more than it really does."], "caution": "The crystal's structure or ground state is in some doubt; see the notes after the results.", "values": {"filled_shells": {"Mn 3d": {"electrons_per_atom": 4.9, "centre_eV": -3.7, "lower_mark_eV": -5.9, "upper_mark_eV": -1.3}, "O 2p": {"electrons_per_atom": 5.1, "centre_eV": -3.59, "lower_mark_eV": -6.1, "upper_mark_eV": -1.3}, "Cl 3p": {"electrons_per_atom": 5.6, "centre_eV": -3.2, "lower_mark_eV": -4.9, "upper_mark_eV": -1.4}}, "shares_within_0.3_eV_of_the_valence_band_top_percent": {"Mn 3d": 50, "O 2p": 44, "Cl 3p": 1, "the rest": 5}, "shares_within_0.3_eV_of_the_conduction_band_bottom_percent": {"Mn 3d": 65, "O 2p": 26, "the rest": 9}, "shares_of_the_highest_filled_state_percent": {"Mn 3d": 49, "O 2p": 44, "Cl 3p": 1, "the rest": 6}, "shares_of_the_lowest_empty_state_percent": {"Mn 3d": 67, "O 2p": 24, "Cl 3p": 1, "the rest": 9}}, "structure": {"cell": {"a": 9.276, "b": 9.276, "c": 9.281, "alpha": 119.69, "beta": 90.46, "gamma": 119.71}, "sites": [["Mn", "1a", 0, 0, 0], ["Mn", "1a", 0.0002, 0.2967, 0.2957], ["Mn", "1a", 0.0004, 0.6486, 0.647], ["Mn", "1a", 0.0042, 0.9997, 0.6421], ["Mn", "1a", 0.0067, 0.2964, 0.6405], ["Mn", "1a", 0.2505, 0.1484, 0.3971], ["Mn", "1a", 0.3472, 0.0001, 0.0048], ["Mn", "1a", 0.3518, 0.0018, 0.6479], ["Mn", "1a", 0.3583, 0.6603, 0.6522], ["Mn", "1a", 0.4979, 0.647, 0.1468], ["Mn", "1a", 0.6432, 0.2971, 0.3002], ["Mn", "1a", 0.6482, 0.2955, 0.6461], ["Mn", "1a", 0.6537, 0.6593, 0.6524], ["Mn", "1a", 0.7504, 0.1483, 0.8972], ["Mn", "1a", 0.9942, 0.6388, 0.2905], ["Mn", "1a", 0.9949, 0.6356, 0.9929], ["O", "1a", 0.0877, 0.8222, 0.2337], ["O", "1a", 0.0957, 0.8438, 0.949], ["O", "1a", 0.0973, 0.1497, 0.2448], ["O", "1a", 0.1005, 0.8446, 0.5409], ["O", "1a", 0.1033, 0.1468, 0.5438], ["O", "1a", 0.1073, 0.4536, 0.5463], ["O", "1a", 0.3016, 0.8559, 0.7536], ["O", "1a", 0.3979, 0.1488, 0.2509], ["O", "1a", 0.404, 0.1496, 0.551], ["O", "1a", 0.4131, 0.4744, 0.5596], ["O", "1a", 0.588, 0.1482, 0.0598], ["O", "1a", 0.5961, 0.1485, 0.7439], ["O", "1a", 0.6035, 0.8554, 0.7506], ["O", "1a", 0.6992, 0.4534, 0.5521], ["O", "1a", 0.8948, 0.442, 0.3452], ["O", "1a", 0.8964, 0.4416, 0.0451], ["O", "1a", 0.8997, 0.4412, 0.7413], ["O", "1a", 0.9037, 0.1486, 0.0517], ["O", "1a", 0.9051, 0.8556, 0.7488], ["O", "1a", 0.9139, 0.1496, 0.7349], ["Cl", "1a", 0.3037, 0.6478, 0.9505], ["Cl", "1a", 0.3054, 0.2566, 0.9533], ["Cl", "1a", 0.3054, 0.6509, 0.3457], ["Cl", "1a", 0.6967, 0.0419, 0.3442], ["Cl", "1a", 0.6975, 0.6488, 0.9501], ["Cl", "1a", 0.6987, 0.6506, 0.3445]], "relaxed_in": "r²SCAN+U (U = 1.7 eV on Mn)", "starting_structure": "a measured one from the Crystallography Open Database"}, "ground_state": {"method": "r²SCAN+U", "program": "our DFT code", "energy_above_hull_meV_per_atom": 0, "magnetic_order": "antiferromagnetic"}, "notes_on_the_results": {"notes": ["The remaining notes are on the crystal's structure and ground state.", "The crystal's structure is within 0.1 Å of space group I422.", "The crystal's relaxation began in space group I4/mmm with 42 atoms in the primitive cell, and didn't keep that symmetry.", "The electrons with a U may settle in several states, and this is the lowest that a search found in this cell."]}, "run_times": {"this_property": ["Our DFT code, r²SCAN+U single point with density of states (84 atoms, 48 k-points, 196-point k-mesh for the density of states, spin-polarised): 48 min on 32 vCPUs (AMD EPYC)."]}}